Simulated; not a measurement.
{"formula": "NbWO5", "space_group": "C2/c", "property": "dielectric response", "method": {"name": "r²SCAN+U (U = 3 eV on W) finite displacements for the vibrations and the Born charges, by forces and Berry phases, and HSE06 perturbation theory for the electronic permittivity, at 0 K, in its magnetic order and averaged over that order's domains", "program": "dft", "known_error": "In our tests of this method on magnetic insulators in which HSE06 gave a value, most of them with a U, the electronic permittivity was typically 5% from the measured one (12 crystals, whose mean errors reached 10%), and the static one typically 7% (15, many measured at room temperature, whose mean errors reached 21%), but no tested crystal had a moment on a 4d or 5d metal."}, "notes": ["Perturbation theory here doesn't take r²SCAN with spin, so the electronic permittivity is HSE06's, on the same structure.", "The indices and the reflectance, at normal incidence, hold well below the gap and above the vibrations, and the polarisability is by Clausius and Mossotti's relation. A single permittivity is a mean over directions, and the single index and the reflectance follow from the mean electronic permittivity. The principal indices are listed lowest first, and the birefringence is their spread.", "Tensors have x along a and y in the plane of a and b, and a Born tensor is that of the atom at its site's listed position, with a row for each direction of the field. An element's sites are numbered in the structure's order.", "The listed frequencies are harmonic, at Γ and transverse, with each degenerate set given once, and a negative one is imaginary. Stability away from Γ wasn't calculated.", "The values leave out spin–orbit coupling.", "The remaining notes are on the crystal's structure and ground state.", "The gap in r²SCAN+U may be too narrow, but a U on Mo or W can also open a gap in a crystal that is really a metal.", "The magnetic orders were compared without spin–orbit coupling, which is strong on W, and can change which is lowest.", "r²SCAN+U can choose the wrong magnetic order, or give one to a crystal that really has none.", "A U can give moments to a compound with one d electron that really has none, as it does the metal SrVO₃, and VO₂, whose ions really pair."], "caution": "Some of these results are doubtful; see the notes after them.", "structure": {"cell": {"a": 8.444, "b": 6.241, "c": 7.198, "beta": 115.28}, "sites": [["Nb", "4e", 0, 0.4767, 0.25], ["W", "4a", 0, 0, 0], ["O", "4e", 0, 0.142, 0.25], ["O", "8f", 0.0183, 0.3141, 0.9511], ["O", "8f", 0.2438, 0.032, 0.633]], "relaxed_in": "r²SCAN+U (U = 3 eV on W)", "starting_structure": "a calculated one from the Alexandria database"}, "values": {"static_permittivity": null, "electronic_permittivity": 6.03, "ionic_permittivity": null, "refractive_index": 2.46, "principal_refractive_indices": [2.285, 2.418, 2.651], "birefringence": 0.366, "reflectance_below_the_gap": 0.177, "electronic_polarisability_Å3_per_formula_unit": 12.8, "static_permittivity_tensor": null, "electronic_permittivity_tensor": [[6.63, 0, 0.75], [0, 5.85, 0], [0.75, 0, 5.61]], "born_charges_e": [{"site": "Nb", "mean": 7.93, "tensor": [[9.63, 0, 1.21], [0, 6.77, 0], [1.65, 0, 7.39]]}, {"site": "W", "mean": 7.97, "tensor": [[9.67, -0.81, 2.23], [0.07, 7.48, 1.4], [1.89, -0.11, 6.76]]}, {"site": "O1", "mean": -2.89, "tensor": [[-1.95, 0, 0.83], [0, -3.33, 0], [0.83, 0, -3.4]]}, {"site": "O2", "mean": -2.93, "tensor": [[-1.73, -0.88, 0.62], [-0.52, -4.16, 1.17], [0.57, 1.65, -2.89]]}, {"site": "O3", "mean": -3.58, "tensor": [[-6.95, -0.35, -2.76], [0.4, -1.3, 0.26], [-2.76, -0.23, -2.49]]}], "infrared_active_frequencies_cm-1": [-177, 99, 146, 160, 168, 171, 208, 215, 233, 246, 276, 319, 340, 356, 396, 490, 528, 546, 551, 657, 856], "permittivity_that_each_adds": null, "other_optical_frequencies_cm-1": [68, 91, 133, 168, 212, 276, 287, 354, 355, 402, 422, 440, 482, 636, 655, 681, 915, 940], "highest_polar_longitudinal_frequency_cm-1": 989}, "ground_state": {"method": "r²SCAN+U", "program": "dft", "energy_above_hull_meV_per_atom": 32, "magnetic_order": "antiferromagnetic"}, "notes_on_the_results": {"notes": ["The static permittivity is too unsure to count as a result. A vibration at Γ is imaginary, at 177i cm⁻¹, so in r²SCAN+U the crystal would distort, unless zero-point motion or heat holds it. The ions' response holds only at a minimum. Moving the atoms along the vibration at 177i cm⁻¹ would lower the space group to Cc. From the electrons and the real vibrations alone, the static permittivity would be 37.3 along b, and from 15.8 to 35.2 in the plane of a and c, with a mean of 29.4.", "The lowest optical vibration's kinetic energy is 74% O and 18% Nb, and the highest one's 100% O.", "By site, the lowest vibration's kinetic energy is 30% O3, 23% O2, 21% O1 and 18% Nb.", "Where the gap without exact exchange is narrow or closed, as it is here, HSE06's electronic permittivity can be far off.", "The structure's symmetry forbids piezoelectricity.", "For comparison, the crystal was relaxed again and calculated wholly in PBEsol, with a U of 6.2 eV on W. Its volume there is 0.3% smaller. That gives a mean electronic permittivity of 6.68 and no firm static one, with the lowest vibration at 135i cm⁻¹. That relaxation, and any run in PBEsol with phonons or Berry phases, count in this record's times, but not in its values."]}, "run_times": {"this_property": ["r²SCAN+U finite-difference Γ-point phonons with their ground state (28 atoms, 72 k-points, spin-polarised): 77 min on 16 vCPUs (AMD EPYC).", "r²SCAN+U single point with Berry-phase polarisation, 43 runs (28 atoms, 180 k-points, spin-polarised): 2.5 to 11 min each on 16 vCPUs (AMD EPYC), summing to 3.8 h.", "HSE06 single point (28 atoms, 30 k-points, spin-polarised): 8.0 min on 16 vCPUs (AMD EPYC).", "HSE06 DFPT permittivity and Born charges with their ground state (28 atoms, 30 k-points, spin-polarised): 62 min on 32 vCPUs (AMD EPYC).", "PBEsol+U single point, 2 runs (28 atoms, 30 k-points, spin-polarised): 34 to 35 s each on 4 vCPUs (AMD EPYC).", "PBEsol+U single point (28 atoms, 120 k-points, spin-polarised): 36 s on 16 vCPUs (AMD EPYC).", "PBEsol+U search for the lowest filling of the orbitals (28 atoms, 9 k-points, spin-polarised, light settings): 87 s on 4 vCPUs (AMD EPYC).", "PBEsol+U relaxation (28 atoms, 30 k-points, spin-polarised, 7 steps): 24 s on 16 vCPUs (AMD EPYC).", "PBEsol+U single point with band energies, 3 runs (28 atoms, 120 k-points, spin-polarised): from 38 s (bands at 15 k-points) to 55 s (bands at 45 k-points) on 16 vCPUs (AMD EPYC), summing to 2.4 min.", "PBEsol+U DFPT Γ-point phonons, permittivity and Born charges with their ground state (28 atoms, 50 k-points, 144-point k-mesh for the field's response in a reduced basis, spin-polarised): 2.0 h on 16 vCPUs (AMD EPYC).", "Together these used 150 vCPU-hours."]}}